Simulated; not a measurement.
{"formula": "Cd2GeSiAs4", "space_group": "I-4", "property": "vacancy", "of": {"defect": "Ge vacancy", "ends_as": "As on Ge's site beside a vacancy of As", "charge": 0}, "method": {"name": "r²SCAN+rVV10 supercell, relaxed in a fixed cell", "program": "dft", "known_error": "In 25 pure metals the vacancy's energy was 0.3 eV from the measured one on average and up to 1.1 eV off, and five vacancies other than O's in compounds with a gap were 0.2 to 1.1 eV too low; no alloy or metallic compound was checked, and of magnetic compounds only two oxides, whose O vacancies were 0.3 and 0.9 eV too high."}, "notes": ["It is in a supercell of 64 atoms that repeats every 11.9 Å.", "In the compound the chemical potential of Ge is at most its element's, and wherever it is lower, the vacancy costs less by as much.", "Only the neutral defect was calculated, though in a crystal with a gap a charged one may cost less."], "caution": "Some of these results are doubtful; see the notes after them.", "structure": {"cell": {"a": 5.927, "c": 11.061}, "sites": [["Cd", "2a", 0, 0, 0], ["Cd", "2c", 0, 0.5, 0.25], ["Ge", "2b", 0, 0, 0.5], ["Si", "2d", 0, 0.5, 0.75], ["As", "8g", 0.2158, 0.2557, 0.6278]], "relaxed_in": "r²SCAN+rVV10", "starting_structure": "a calculated one from the Open Quantum Materials Database"}, "values": {"formation_energy_with_its_atom_put_in_its_element_eV": 2.1, "element_as": "Ge (space group Fd-3m)", "change_of_net_moment_muB": 0.0}, "ground_state": {"method": "r²SCAN+rVV10", "program": "dft", "energy_above_hull_meV_per_atom": 0, "magnetic_order": "none"}, "notes_on_the_results": {"notes": ["With no atom moved, it would take 3.89 eV in a run without spin, and perhaps far less with spin.", "Relaxing moves the nearest atoms: 4 As by between 2.23 Å inwards and 0.07 Å outwards. One As atom moves into the empty site and leaves its own, so the defect is an antisite beside a vacancy of As. The distances that shorten by 0.4 Å or more, to under 3.6 Å, are 3 As–As from 3.98 to 2.47 Å and 1 Cd–Si from 4.05 to 2.81 Å.", "The crystal's gap in r²SCAN+rVV10 is 0.65 eV, and the vacancy leaves no level deep in it, and no free electrons or holes.", "A learned potential (PET-OMat) gave DFT its first guess, and found no other low minimum by pushing the atoms around this vacancy. Five further starting structures for DFT had a new bond or two between the vacancy's anions, or one anion moved into the empty site. One of the second kind gave the lowest form. Also relaxed: the same site from its first guess, 0.99 eV higher (its largest move is As's 0.66 Å and its shortest new contact is As–As at 2.67 Å).", "The remaining notes are on the crystal's structure and ground state.", "At its size, the gap in r²SCAN+rVV10 is typically 20 to 40% too narrow, by our tests, and can be under half the real one."]}, "run_times": {"this_property": ["The learned potential PET-OMat, relaxations of a supercell with a vacancy (63 atoms, 1 defect position): 33 s on 16 vCPUs (AMD EPYC).", "r²SCAN+rVV10 relaxation in a fixed cell, 2 runs (9 k-points, 8 steps): 42 s (63 atoms) and 92 s (64 atoms) on 16 vCPUs (AMD EPYC).", "r²SCAN+rVV10 relaxation in a fixed cell, 6 runs (63 atoms, 9 k-points): from 7 s (9 steps) to 8 s (11 steps) on one H100 GPU, summing to 46 s.", "r²SCAN+rVV10 single point, 4 runs (63 atoms, 9 k-points, spin-polarised): 48 to 88 s each on 16 vCPUs, summing to 4.7 min.", "r²SCAN+rVV10 single point, 9 runs: from 12 s (8 atoms, 72 k-points) to 8.1 min (63 atoms, 9 k-points, spin-polarised) on 4 vCPUs (Intel Xeon), summing to 41 min.", "r²SCAN+rVV10 single point, 4 runs (63 atoms): from 5 s (9 k-points, spin-polarised) to 7 s (32 k-points) on one H100 GPU, summing to 23 s.", "Together these used 4.7 vCPU-hours and 70 s of an H100.", "Its runs, timed or not, include those on the perfect crystal, but not any shared ones behind its element's energy."]}}